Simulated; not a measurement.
{"material": "amorphous Si₆₁Zr₃₉ oxide", "family": "optical oxide films and glasses", "design": {"base": "Si", "second": "Zr", "second_percent": 39, "third": null, "third_percent": 0, "fourth": null, "fourth_percent": 0}, "nominal_atomic_percent": {"O": 66.67, "Si": 20.33, "Zr": 13.0}, "method": "One cell of this glass, which learned potentials quenched from the melt and DFT then relaxed. One cell's values scatter about the glass's. Springs kept the hot anions from pairing. So fast a quench leaves more disorder than a real glass has, and the composition may really crystallise or unmix. VASP then calculated the cells in r²SCAN+rVV10 at one k-point, without spin. A cell counts as relaxed if no force is over 0.15 eV/Å. A learned potential proposes how the ions follow a strain or a field, and directions in which it slides are pinned. That can leave one cell's modulus a fifth too high. The moduli are Voigt's averages, an upper bound. Neighbours are counted within 1.32 times the cation's usual distance to its three nearest anions, and their means are over the cations. The mean bond length averages each kind of bond's median. The formation energy is from the elements' crystals and molecules, whose runs had their own cutoff and k-meshes, with no correction. The electrons' responses are plain r²SCAN's. The spectrum is of independent electrons on a finer mesh, with the empty bands raised by HSE06's shift. Tauc's line is fitted where α is 30,000 to 200,000 per cm, and no gap is given where it ends well below the cells' lowest transitions. The index is at 633 nm, from ε∞ in a finite field, with that spectrum's dispersion.", "check_against_measurements": {"summary": "Against measurements on dense films and bulk glasses of oxides and oxynitrides, this method's mean error, and its root-mean-square error in a change, were: density 1% low and 5% (45 cases); Young's modulus 18% low and 21% (29 cases); index 1% high and 3% (34 cases); dielectric constant κ 3% low and 37% (76 cases); Tauc gap 13% low and 23% (31 cases, and 1 with no value). Over amorphous materials of all sorts, they were 1% high and 2% for 50 bond lengths, and 1% high and 13% for 53 coordination numbers. No formation energy or thermal conductivity was compared.", "properties": {"density": {"bar": "met", "least_change_taken_as_resolved": "12%"}, "Young's modulus": {"bar": "missed, with an error in a change of 21% (23% among films), against a bar of 11% and 64% for predicting no change", "least_change_taken_as_resolved": "26%"}, "refractive index": {"bar": "missed, with an error in a change of 4.1% among films, against a bar of 3.5% and 19% for predicting no change", "least_change_taken_as_resolved": "7%"}, "dielectric constant κ": {"bar": "missed, with an error in a change of 37% (45% among films), against a bar of 15% and 90% for predicting no change", "least_change_taken_as_resolved": "57%"}, "Tauc gap": {"bar": "missed, with an error in a change of 23%, against a bar of 9% and 39% for predicting no change", "least_change_taken_as_resolved": "26%"}, "mean bond length": {"bar": "missed, with an error in a change of 2.7% among films, against a bar of 2% and 22% for predicting no change", "least_change_taken_as_resolved": "4%"}, "mean coordination number": {"bar": "missed, with an error in a change of 13% (15% among films), against a bar of 10% and 69% for predicting no change", "least_change_taken_as_resolved": "17%"}}}, "known_limit": "In the comparison with measurements, five of nine films with much La or Zr had a calculated κ of 1.6 to 1.8 times the measured one, though two of LaLuO₃ had a third too little. So a rise in κ that comes from adding either may not be real.", "atoms_in_the_cell": {"O": 68, "Si": 21, "Zr": 13}, "density_g_per_cm3": 3.295, "youngs_modulus_gpa": 79.026, "mean_coordination": 4.706, "mean_bond_length_angstrom": 1.844, "formation_energy_ev_per_atom": -3.197, "bulk_modulus_gpa": 54.552, "shear_modulus_gpa": 31.396, "failures": [], "structure_from_the_learned_potential": {"cubic_cell_side_angstrom": 11.334, "positions_angstrom": {"O": [[6.04, 3.941, 8.954], [9.506, 4.853, 6.6], [5.42, 6.014, 0.183], [0.563, 9.019, 4.634], [7.186, 11.328, 4.31], [0.757, 6.837, 2.997], [6.487, 6.565, 2.172], [1.106, 2.608, 9.823], [6.484, 6.564, 9.431], [7.051, 3.984, 6.418], [7.403, 8.749, 8.284], [0.418, 7.369, 10.26], [6.592, 0.742, 1.754], [0.349, 4.117, 7.882], [7.965, 4.64, 10.787], [2.604, 5.388, 5.192], [8.63, 0.608, 7.261], [10.44, 4.767, 2.369], [2.214, 1.793, 1.364], [4.45, 8.107, 1.384], [11.035, 1.62, 7.724], [6.099, 8.002, 4.396], [3.341, 5.57, 8.167], [1.677, 8.373, 0.875], [3.671, 10.924, 0.652], [2.255, 2.33, 7.479], [5.272, 9.446, 9.794], [7.477, 3.233, 2.117], [9.296, 2.677, 4.613], [1.681, 8.158, 7.812], [8.774, 7.343, 1.755], [10.327, 2.359, 1.024], [2.297, 10.608, 2.858], [10.054, 9.489, 0.839], [3.535, 10.061, 7.614], [10.863, 0.188, 10.03], [5.914, 10.561, 7.331], [10.49, 9.318, 9.176], [4.067, 0.909, 6.186], [8.074, 5.637, 4.531], [4.544, 9.962, 5.156], [9.021, 0.791, 2.883], [4.857, 2.751, 1.964], [3.885, 5.515, 2.198], [7.772, 9.754, 2.178], [10.274, 10.911, 5.472], [6.354, 2.559, 11.173], [2.177, 9.701, 9.839], [3.09, 6.976, 10.567], [3.386, 7.961, 4.0], [1.263, 5.59, 0.772], [0.358, 6.322, 6.732], [3.628, 4.102, 10.874], [4.517, 3.407, 6.751], [9.099, 6.805, 8.88], [8.173, 2.375, 9.292], [2.688, 2.787, 4.905], [1.616, 4.243, 2.939], [6.346, 1.762, 7.601], [7.253, 11.2, 9.364], [4.319, 7.6, 6.349], [1.087, 10.711, 7.583], [7.748, 8.426, 11.136], [1.037, 11.095, 0.708], [7.438, 6.5, 6.905], [9.241, 8.581, 4.437], [10.323, 8.851, 6.828], [0.343, 4.091, 5.216]], "Si": [[2.12, 9.676, 8.198], [3.357, 2.332, 6.327], [4.644, 8.359, 4.954], [4.931, 6.59, 1.661], [4.518, 10.747, 6.547], [7.603, 1.123, 8.404], [2.424, 0.147, 1.527], [1.621, 6.977, 11.284], [10.441, 9.27, 5.257], [11.104, 4.81, 6.552], [6.411, 9.926, 8.747], [0.552, 5.439, 2.291], [7.618, 11.296, 2.738], [8.031, 5.234, 6.082], [6.321, 2.317, 1.452], [0.847, 2.612, 8.232], [7.586, 7.151, 8.383], [7.216, 3.404, 10.111], [8.623, 8.854, 1.095], [5.975, 3.308, 7.391], [1.841, 4.138, 4.587]], "Zr": [[3.838, 9.17, 11.113], [9.365, 3.034, 2.631], [1.776, 8.628, 3.14], [3.269, 3.722, 1.416], [0.332, 1.548, 11.275], [10.529, 11.022, 7.919], [10.869, 7.535, 8.3], [7.81, 7.397, 3.667], [4.462, 5.482, 9.755], [7.414, 6.457, 0.173], [8.802, 0.879, 5.11], [0.184, 9.618, 10.871], [2.641, 6.637, 6.724]]}}, "structure_relaxed_by_dft": {"cubic_cell_side_angstrom": 11.3, "positions_angstrom": {"O": [[5.978, 3.947, 8.921], [9.52, 4.904, 6.49], [5.202, 6.752, 0.031], [0.45, 9.055, 4.354], [7.104, 11.276, 4.357], [0.937, 6.724, 3.041], [6.389, 6.564, 2.036], [1.101, 2.647, 9.83], [6.469, 6.553, 9.288], [7.054, 4.029, 6.422], [7.437, 8.765, 8.262], [0.279, 7.289, 10.217], [6.547, 0.707, 1.776], [0.319, 4.132, 7.855], [7.717, 4.693, 10.838], [2.698, 5.225, 5.177], [8.641, 0.608, 7.334], [10.422, 4.756, 2.456], [2.276, 1.734, 1.273], [4.013, 8.137, 1.776], [11.053, 1.618, 7.702], [5.954, 7.855, 4.252], [3.331, 5.6, 8.078], [1.524, 8.299, 0.858], [3.69, 10.779, 0.578], [2.283, 2.39, 7.493], [5.267, 9.361, 9.796], [7.47, 3.184, 2.101], [9.209, 2.679, 4.676], [1.71, 8.095, 7.75], [8.701, 7.351, 1.671], [10.364, 2.323, 1.121], [2.393, 10.533, 2.828], [10.01, 9.539, 0.855], [3.588, 9.95, 7.617], [10.848, 0.171, 9.989], [5.943, 10.576, 7.395], [10.52, 9.268, 9.067], [4.061, 0.869, 6.234], [8.022, 5.579, 4.414], [4.658, 9.894, 5.204], [8.959, 0.779, 2.949], [4.84, 2.72, 2.009], [3.918, 5.459, 2.088], [7.711, 9.708, 2.216], [10.178, 10.866, 5.464], [6.27, 2.495, 11.142], [2.18, 9.604, 9.819], [2.923, 6.95, 10.489], [3.173, 7.882, 4.526], [1.202, 5.506, 0.758], [0.442, 6.29, 6.603], [3.82, 4.192, 10.841], [4.533, 3.384, 6.674], [9.079, 6.777, 8.807], [8.136, 2.428, 9.329], [2.687, 2.643, 4.872], [1.659, 4.138, 2.901], [6.387, 1.785, 7.581], [7.233, 11.202, 9.435], [4.563, 7.517, 6.531], [1.155, 10.668, 7.536], [7.713, 8.553, 11.054], [1.07, 11.016, 0.686], [7.481, 6.573, 6.757], [9.113, 8.543, 4.4], [10.36, 8.75, 6.701], [0.381, 4.002, 5.171]], "Si": [[2.152, 9.603, 8.173], [3.364, 2.3, 6.321], [4.675, 8.282, 5.106], [4.794, 6.714, 1.667], [4.563, 10.696, 6.585], [7.602, 1.144, 8.454], [2.477, 0.086, 1.474], [1.481, 6.907, 11.233], [10.369, 9.239, 5.148], [11.115, 4.791, 6.473], [6.429, 9.906, 8.801], [0.593, 5.358, 2.317], [7.555, 11.248, 2.788], [8.03, 5.245, 5.99], [6.292, 2.279, 1.459], [0.861, 2.647, 8.231], [7.593, 7.16, 8.267], [7.094, 3.414, 10.109], [8.583, 8.898, 1.079], [5.969, 3.321, 7.362], [1.885, 4.015, 4.552]], "Zr": [[3.813, 8.991, 11.081], [9.338, 3.017, 2.688], [1.895, 8.55, 3.108], [3.294, 3.673, 1.346], [0.35, 1.52, 11.256], [10.556, 10.985, 7.856], [10.873, 7.467, 8.193], [7.734, 7.351, 3.582], [4.444, 5.617, 9.642], [7.294, 6.595, 0.081], [8.696, 0.884, 5.176], [0.162, 9.56, 10.826], [2.719, 6.67, 6.536]]}}, "run_times": ["melt and quench on the learned potential PET-MAD-S 1.6 (with VASP's single points, to correct its pressure), 6 runs (99 to 102 atoms): 6,514 to 7,518 s each on 4 vCPUs (AMD EPYC).", "r²SCAN+rVV10 relaxation in VASP, 6 runs (99 to 102 atoms): 287 to 1,110 s each on 16 vCPUs (AMD EPYC, Intel Xeon).", "r²SCAN response to a field in VASP, 4 runs (99 to 102 atoms): 1,153 to 2,102 s each on 16 vCPUs (AMD EPYC, Intel Xeon).", "r²SCAN+rVV10 force constants in VASP, 4 runs (99 to 102 atoms): 569 to 837 s each on 16 vCPUs (AMD EPYC, Intel Xeon).", "r²SCAN+rVV10 elastic constants in VASP, 6 runs (99 to 102 atoms): 693 to 1,354 s each on 16 vCPUs (AMD EPYC, Intel Xeon).", "HSE06 levels in VASP, 4 runs (99 to 102 atoms): 165 to 218 s each on 16 vCPUs (Intel Xeon).", "r²SCAN optical spectrum in VASP, 4 runs (99 to 102 atoms): 631 to 1,020 s each on 16 vCPUs (AMD EPYC, Intel Xeon)."]}